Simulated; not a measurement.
{"formula": "ZrSiO4", "space_group": "I4_1/amd", "property": "point defect", "of": {"defect": "O vacancy"}, "method": {"name": "HSE06 supercell at one k-point, with the atoms relaxed from where r²SCAN left them after a search in PBEsol, and corrected for its size, with r²SCAN's changes of energy in a larger supercell of 252 atoms", "program": "VASP 6.6.1, with our DFT code for the band gap and the permittivities, and pydefect 0.10.1 for the correction", "known_error": "Seven anion vacancies' levels were 0.5 eV from measured ones on average; those tests had no larger supercell and no relaxation in the hybrid."}, "notes": ["Charges from +2 to −4 were calculated, in a supercell of 96 atoms whose images lie 11.1 Å apart. There, at one mean-value k-point, away from Γ, VASP relaxed 13 defect structures with PBEsol, and then, with r²SCAN, the best at each charge that the defect held. A relaxation stops, often at its first step in the second functional, once it is predicted to gain under 4 meV more in the first or 8 meV in the second, and that gain is counted. One that runs out of steps may have up to 50 meV left. The size correction (after Kumagai and Oba) uses a static permittivity of 11.9 to 12.6 by axis.", "Each charge's spin was chosen in PBEsol, at a k-point that splits degenerate levels, so a higher one may be the true one.", "The remaining notes are on the crystal's structure and ground state.", "The gap in r²SCAN is typically 20 to 30% too narrow, by our tests."], "caution": "Some of these results are doubtful; see the notes after them.", "values": {"host_band_gap_eV": 6.45, "stable_charges": [2, 0, -1, -2], "further_charges_may_be_stable": true, "transition_levels": [{"charges": "+2/0", "above_valence_band_eV": 3.35, "below_conduction_band_eV": 3.1}, {"charges": "0/-1", "above_valence_band_eV": 5.9, "below_conduction_band_eV": 0.54}, {"charges": "-1/-2", "above_valence_band_eV": 5.99, "below_conduction_band_eV": 0.46}]}, "structure": {"origin_choice": 2, "cell": {"a": 6.624, "c": 5.989}, "sites": [["Zr", "4a", 0, 0.75, 0.125], ["Si", "4b", 0, 0.25, 0.375], ["O", "16h", 0, 0.066, 0.1959]], "relaxed_in": "r²SCAN", "starting_structure": "a measured one from the Crystallography Open Database"}, "ground_state": {"method": "r²SCAN", "program": "our DFT code", "energy_above_hull_meV_per_atom": 0, "magnetic_order": "none"}, "notes_on_the_results": {"notes": ["VASP then relaxed the perfect cell and seven of the defect's structures in HSE06, on the same lattice. The perfect cell's atoms moved by up to 0.01 Å, which gained 0.01 eV, and the defect's structures were given the same moves beforehand. The valence-band top is the perfect cell's highest level, moved by r²SCAN's step from its k-point to the true top, and the gap of 6.4 eV is HSE06's by our DFT code.", "The study in r²SCAN has these doubts. A charge more negative than −2 would be unusual for this defect, and isn't counted. Whether a charge more negative than −2 is stable isn't known, since that turns on an energy that this method can't give. The hybrid started only from its structures, so a level beside a charge of −3 isn't settled here either.", "With r²SCAN, VASP also relaxed the states that are stable or nearly so in a larger supercell, of 252 atoms whose images lie 14.5 Å apart, and corrected them likewise. That changed their energies by +0.03 eV at +2, +0.01 eV at +1, +0.01 eV at 0, +0.04 eV at −1, +0.13 eV at −2, +0.18 eV at −3 and +0.19 eV at −4. HSE06 wasn't run in that cell, and its energies at those charges are given the same changes.", "As the Fermi level rises through the gap, the defect's charge seems to go from +2 to 0, then −1, then −2, then −3. (+2/0) lies 3.35 eV above the valence-band top and 3.10 eV below the conduction-band bottom. It takes more than one electron at once (negative U), and there the charge +1 lies 0.33 eV higher. (0/−1) lies 5.90 eV above the valence-band top and 0.54 eV below the conduction-band bottom. (−1/−2) lies 5.99 eV above the valence-band top and 0.46 eV below the conduction-band bottom. (−2/−3) isn't settled, and came out 6.32 eV above the valence-band top and 0.13 eV below the conduction-band bottom.", "Counting from the valence-band top, the study from r²SCAN's energies, in the same gap, has (+2/0) at 3.24 eV; (0/−1) at 5.86 eV; (−1/−2) at 5.90 eV; (−2/−3) at 6.31 eV. Not all of that study's levels are settled.", "At a charge of +2, its nearest Si (at first 1.62 Å away) moves about 0.85 Å outwards. At a charge of 0, its nearest Si (at first 1.62 Å away) moves about 0.25 Å inwards. At a charge of −1, with one unpaired electron and 89% of the atoms' spin on one Zr, its nearest Si (at first 1.62 Å away) moves about 0.25 Å inwards. At a charge of −2, with two unpaired electrons and 62% of the atoms' spin on one Zr, its nearest Si (at first 1.62 Å away) moves about 0.3 Å inwards. At a charge of −3, with one unpaired electron and 64% of the atoms' spin on one Zr, its nearest Si (at first 1.62 Å away) moves about 0.35 Å inwards.", "The defect's own relaxation in HSE06 gained 0.02 eV at +2, 0.01 eV at +1, 0.00 eV at 0, 0.03 eV at −1, 0.02 eV at −2, 0.03 eV at −3 and 0.07 eV at −4.", "The following capture's numbers are only for information, and aren't settled, since one of its two states isn't counted as stable. At a charge of +1 the defect can capture an electron from the conduction-band bottom, which frees 3.43 eV. The atoms then move, by 2.3 amu^½ Å in mass-weighted distance, and give 1.34 eV to phonons, so the emission peaks at 2.09 eV. Of that relaxation, 0.35 eV is the correction for the cell's size, mostly for the ions' polarisation beyond it. The motion and its forces are only those within the cell. By the forces that set off that motion, the phonons' mean energy is 70 meV, and so the Huang–Rhys factor is 19. That makes the band 0.72 eV wide at half its height in the cold, and 0.77 eV at 300 K. The two states' parabolas cross 0.82 eV up, which is the classical barrier to capture without light. Any error in HSE06's gap passes into these energies. This capture is at the level (+1/0), 3.02 eV above the valence-band top and 3.43 eV below the conduction-band bottom. That isn't among the levels above, since the state at a charge of +1 misses being stable by 0.33 eV where it comes nearest. In that state, with one unpaired electron and 38% of the atoms' spin on one Si, its nearest Si (at first 1.62 Å away) moves by under 0.05 Å on average.", "That near the conduction-band bottom, and at so high a charge, (−2/−3) may not lie in the gap at all, given the error of the correction for the cell's size. At a charge of −3 the defect has more electrons than its kind usually holds. The extra electrons may be trapped on the host's atoms beside it, and no run shows whether they would be lower if trapped far away.", "The charge −1 is stable by only 0.04 eV, which is within this method's error, so it may not be stable at all. In the study in r²SCAN, the last electron at a charge of −1 and −2 is bound hardly more deeply, if at all, than one that traps itself in the perfect crystal, which gains 0.57 eV with its self-interaction avoided. So it may belong or pass to the host, and those charges may not be stable. HSE06 often makes so wide a gap too narrow, by a few tenths of an eV or, in the widest, by over 2 eV, so levels may lie further from one edge or both than is given, and one just inside the true gap may be missed."]}, "run_times": {"this_property": ["Our DFT code, r²SCAN single point (12 atoms, 4×4×4 k-mesh): 5 s on 4 vCPUs (AMD EPYC).", "Our DFT code, HSE06 single point with band energies (12 atoms, 45 k-points, bands at 5 k-points): 21 s on 16 vCPUs (AMD EPYC).", "Our DFT code, r²SCAN single point with band energies (12 atoms, 192 k-points, bands at 4 k-points): 8 s on 4 vCPUs (AMD EPYC).", "Our DFT code, r²SCAN DFPT Γ-point phonons, permittivity and Born charges with their ground state (12 atoms, 4×4×4 k-mesh, further k-points of its own for the field's response): 8 s on 16 vCPUs (AMD EPYC).", "pydefect, finite-size charge corrections, 31 runs: 1 to 3 s each on 4 vCPUs, summing to 63 s.", "Its runs, timed or not, include those on the perfect crystal, and the semilocal search for the defect's structures."]}}